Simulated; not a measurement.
{"formula": "YSb", "space_group": "Fm-3m", "property": "Seebeck coefficient against doping and temperature", "of": {"carriers": "electrons"}, "method": {"name": "Boltzmann equation at a constant relaxation time, on HSE06's bands with spin–orbit coupling, as our own script fitted them to its levels and r²SCAN's", "program": "The DFT code and BoltzTraP2 26.3.1", "known_error": "In our tests on five undoped semimetals at 300 K, it had the wrong sign in two, and missed the measured coefficients by 8 to 79 μV/K, while it gave another, Fe₂VAl, a false gap of about 1 eV. In later tests with the DFT code on ScAs and WSi₂, whose bands overlap by over 1 eV, it had the right signs, and missed their small coefficients by up to 7 μV/K. Our only test on a doped crystal whose bands overlap by over 0.1 eV in r²SCAN was Cu₃SbSe₄, which is really a semiconductor, and there it missed measured coefficients by up to 370 μV/K."}, "notes": ["Each mass is that of one parabolic band with as many electrons and the same conductivity or Seebeck coefficient. Those are of the electrons alone, and count the undoped crystal's own among them.", "While one sign of carrier conducts, the coefficient depends on how the relaxation time changes with energy, and not on its length. The second set of values has scattering in proportion to the density of states, which in doped crystals missed measurements by more, nearly always falling short, and sometimes had the wrong sign. Among undoped semimetals it had the measured sign in CoSi, NbP, NbAs, TaAs and ScAs, but on r²SCAN's bands not in Fe₂VAl.", "Doping only moves the Fermi level in the static crystal's bands, which is crude at 10²¹ per cm³. Phonon drag and polarons are left out, and whether the crystal can be so doped or so heated isn't calculated."], "caution": "Some of these results are doubtful; see the notes after them.", "structure": {"cell": {"a": 6.183}, "sites": [["Y", "4a", 0, 0, 0], ["Sb", "4b", 0.5, 0.5, 0.5]], "relaxed_in": "r²SCAN+rVV10", "starting_structure": "a measured one from the Crystallography Open Database"}, "values": {"net_doping_per_cm3": [1e+18, 1e+19, 1e+20, 1e+21], "seebeck_coefficient_microvolt_per_K": {"300 K": [-9, -9, -9, -10], "600 K": [-16, -16, -17, -20], "900 K": [-22, -22, -24, -30]}, "seebeck_coefficient_with_scattering_by_density_of_states_microvolt_per_K": {"300 K": [-4, -4, -3, -2], "600 K": [-7, -7, -7, -5], "900 K": [-9, -9, -9, -7]}, "conductivity_over_relaxation_time_1e18_per_ohm_m_s": {"300 K": [98, 99, 100, 140], "600 K": [99, 100, 100, 140], "900 K": [100, 100, 100, 140]}, "undoped_seebeck_coefficient_microvolt_per_K": {"300 K": -9, "600 K": -16, "900 K": -22}, "undoped_seebeck_coefficient_with_scattering_by_density_of_states_microvolt_per_K": {"300 K": -4, "600 K": -7, "900 K": -9}, "undoped_conductivity_over_relaxation_time_1e18_per_ohm_m_s": {"300 K": 98, "600 K": 99, "900 K": 100}, "undoped_carriers_of_each_sign_per_cm3": {"300 K": 3.9e+20, "600 K": 4e+20, "900 K": 4.2e+20}, "fermi_level_above_the_conduction_band_bottom_eV": {"300 K": [0.37, 0.37, 0.4, 0.65], "600 K": [0.36, 0.37, 0.4, 0.64], "900 K": [0.36, 0.36, 0.39, 0.64]}, "conductivity_mass_in_electron_masses": {"300 K": [0.2, 0.2, 0.21, 0.27], "600 K": [0.21, 0.21, 0.22, 0.27], "900 K": [0.22, 0.22, 0.22, 0.27]}, "seebeck_mass_in_electron_masses": {"300 K": [0.49, 0.49, 0.5, 0.58], "600 K": [0.5, 0.5, 0.51, 0.59], "900 K": [0.52, 0.52, 0.52, 0.6]}, "highest_power_factor_over_relaxation_time_1e10_W_per_m_K2_s": {"300 K": 1.4, "600 K": 5.7, "900 K": 13}, "doping_at_that_power_factor_per_cm3": {"300 K": 1e+21, "600 K": 1e+21, "900 K": 1e+21}, "seebeck_coefficient_at_that_power_factor_microvolt_per_K": {"300 K": -10, "600 K": -20, "900 K": -30}, "overlap_of_these_bands_eV": 1.16}, "ground_state": {"method": "r²SCAN+rVV10", "program": "dft", "energy_above_hull_meV_per_atom": 0, "magnetic_order": "none"}, "notes_on_the_results": {"notes": ["The bands are r²SCAN's, corrected by a fit to HSE06's own levels at 58 k-points. Near the edges the fit misses a point that is left out of it by about 1 meV, on average.", "The bands have an overlap of 1.16 eV, against an overlap of 1.15 eV in r²SCAN with spin–orbit coupling. A narrow gap or an overlap can change much with the method, and these results with it.", "Within 0.3 eV of their bottom, the conduction bands have minima at X (3 valleys). Valleys with a barrier of under 15 meV between them count as one.", "BoltzTraP2 interpolated the bands from 592 k-points that symmetry leaves distinct, and misses further points in and around the overlap by about 1 meV.", "If the real crystal has a gap, even HSE06 may leave it too narrow or closed, since the structure was relaxed without one, which can move the bonds that set it.", "The undoped crystal's own electrons and holes change the coefficient by 10 μV/K or more up to 10²⁰ per cm³ at 300 K, up to 10²¹ at 600 K and up to 10²¹ at 900 K, and the second set's often at heavier doping and lower temperature too. Those values hang on the overlap, and on giving electrons and holes the same relaxation time.", "The undoped values hang on the overlap, and the coefficient above all on the assumption that electrons and holes have the same relaxation time.", "The highest power factor is sought among the dopings of 10¹⁷ to 10²¹ per cm³ that give the coefficient the carriers' own sign, and leave the Fermi level within 0.5 eV of the overlap. At 300, 600 and 900 K it is still rising at one of those limits. At 300, 600 and 900 K its coefficient is under 100 μV/K in size, so the carriers' own conduction of heat would leave a poor thermoelectric."]}, "run_times": {"this_property": ["r²SCAN single point, 2 runs (2 atoms): 3 s (6×6×6 k-mesh) and 5 s (15×15×15 k-mesh) on 4 vCPUs (AMD EPYC).", "r²SCAN single point with band energies (2 atoms, 9×9×9 k-mesh, bands at 132 k-points): 6 s on 4 vCPUs (AMD EPYC).", "r²SCAN+SOC single point with band energies, 7 runs (2 atoms, 1,024 k-points): from 7 s (bands at 10 k-points) to 29 s (bands at 239 k-points) on 4 vCPUs (AMD EPYC), summing to 92 s.", "Gaussian-process model of a hybrid's correction to the bands, 3 runs: 2 s each on 4 vCPUs (AMD EPYC), summing to 6 s.", "HSE06+SOC single point with band energies, 2 runs (2 atoms, 5×5×5 k-mesh, light settings): 1.9 min (bands at 20 k-points) and 2.6 min (bands at 28 k-points) on 16 vCPUs (AMD EPYC).", "BoltzTraP2, band interpolation and Boltzmann transport (2 atoms, 8 bands, 592 irreducible k-points): 44 s on 4 vCPUs (AMD EPYC).", "BoltzTraP2, band interpolation and search for valleys (2 atoms, 8 bands, 592 irreducible k-points): 43 s on 4 vCPUs (AMD EPYC).", "Together these used 86 vCPU-minutes."]}}